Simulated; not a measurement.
{"formula": "Sc4Mg3Pt", "space_group": "P4/mmm", "property": "a calculation that gave no result", "of": {"calculation": "magnetocrystalline anisotropy", "settings": {"functional": "r2SCAN", "self-consistent": false}}, "method": {"name": "magnetocrystalline anisotropy, for the crystal as relaxed in r²SCAN", "program": "dft"}, "caution": "The crystal's structure or ground state is in some doubt; see the notes after the results.", "structure": {"cell": {"a": 3.446, "c": 14.575}, "sites": [["Sc", "2g", 0, 0, 0.1337], ["Sc", "2g", 0, 0, 0.397], ["Mg", "1c", 0.5, 0.5, 0], ["Mg", "2h", 0.5, 0.5, 0.263], ["Pt", "1d", 0.5, 0.5, 0.5]], "relaxed_in": "r²SCAN", "starting_structure": "a calculated one from the Alexandria database"}, "ground_state": {"method": "r²SCAN", "program": "dft", "energy_above_hull_meV_per_atom": 45, "magnetic_order": "antiferromagnetic", "kind_of_order_is_decided_in_this_method": false}, "notes_on_the_results": {"notes": ["The anisotropy is not settled, since the spins' response to spin–orbit coupling could not be solved.", "The remaining notes are on the crystal's structure and ground state.", "The magnetic order is undecided, since the lowest states are too close to rank with confidence. DFT often gives a metal weak moments that the real one lacks, so this one's may not be real."]}, "run_times": {"this_calculation": ["r²SCAN single point with force-theorem magnetic anisotropy, stopped by an error (8 atoms, 363 k-points, spin-polarised): 49 s on 16 vCPUs (AMD EPYC)."]}}